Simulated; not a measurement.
{"material": "amorphous Sb₃₈S₆₂", "nominal_atomic_percent": {"S": 62.0, "Sb": 38.0}, "how_its_cells_were_made": "A learned potential (a NEP) made 4 melts of about 100 atoms. Molecular dynamics on the forces of r²SCAN+rVV10, by our DFT code at Γ and a low cutoff, cooled them from 1200 to 300 K at 14 K/ps, under 0.3 GPa. The same functional and build, without spin, then relaxed each glass's atoms and volume at 0 K. The load was chosen to bring six trial glasses near their measured densities when a learned potential cooled them. So fast a quench leaves more disorder than a real glass has, and keeps some of its melt's bonds. The composition may really crystallise or unmix.", "cells": 4, "density": {"method": "The volume that r²SCAN+rVV10 gave in our DFT code, after its own quench.", "known_error": "It wasn't checked against measurements of glasses with Sb or Te.", "g_per_cm3": 3.83}, "thermal_conductivity": {"method": "Calculated by the harmonic theory of Allen and Feldman, in r²SCAN+rVV10 without spin, by our plane-wave PAW DFT code. That relaxed each cell's atoms again at its volume, to 0.003 eV/Å, and found its force constants by perturbation theory, at 300 eV and Γ. They were interpolated to 4×4×4 wavevectors, with the long-ranged forces of the Born charges. A mode's diffusivity sums its couplings to the others by the heat flux, and we gave that sum's delta function a Gaussian's standard deviation of 0.46 to 0.48 meV, which is four spacings of the lower half of the modes. The modes have Bose–Einstein statistics, and the structure is frozen at every temperature. Anharmonicity, the long free paths of sound waves, any electrons' heat and a film's interfaces are left out.", "known_error": "It usually reads low, and it failed its check on changes. For about 35 chalcogenide glasses and films at room temperature, it gave a median of about 0.75 of the measured value, and 0.6 to 1.15 for eight in ten. Most bulk selenides read about 0.7, as did Ge₂Sb₂Te₅, the best-measured film, while one laboratory's films and two Te-rich glasses mostly read high. It followed the changes among bulk Ge–Ga–Se glasses, but among like tellurides it did worse than assuming none. Other temperatures are unchecked, and many such glasses soften or crystallise below 600 K. Those checks were on cells that learned potentials had cooled, and none has tested cells that DFT cooled.", "numerical_tests": "In tests on about ten chalcogenide cells, another k-point moved the value at 300 K by up to 4%, and the recommended 500 eV by about 1% at most. Leaving out the Born charges' forces lowered it by 2 to 6%. VASP's force constants, with our own sum, gave 7% more in one cell. Twice the atoms moved GeSe₂'s by −1 ± 3%.", "at_300_k_w_per_m_k": 0.19, "its_standard_error_over_the_cells": 0.003, "by_cell_at_300_k_w_per_m_k": {"1": 0.18, "2": 0.196, "3": 0.194, "4": 0.19}, "thermal_diffusivity_at_300_k_mm2_per_s": 0.142, "by_temperature_w_per_m_k": {"100 K": 0.15, "150 K": 0.17, "200 K": 0.18, "250 K": 0.186, "300 K": 0.19, "400 K": 0.194, "500 K": 0.195, "600 K": 0.196}}, "thermodynamics": {"method": "Our harmonic sums over the same r²SCAN+rVV10 modes of our DFT code, at constant volume.", "known_error": "They weren't checked against measurements. They leave out anharmonicity, expansion, the glass transition and the configurational entropy.", "heat_capacity_j_per_g_k": {"100 K": 0.232, "150 K": 0.288, "200 K": 0.319, "250 K": 0.337, "300 K": 0.348, "400 K": 0.36, "500 K": 0.366, "600 K": 0.369}, "vibrational_entropy_at_300_k_j_per_k_and_mole_of_atoms": 37.2, "zero_point_energy_mev_per_atom": 32.9}, "vibrations": {"method": "Our sums over the same harmonic r²SCAN+rVV10 modes and Allen–Feldman diffusivities of our DFT code, with the cells pooled. A participation ratio is 1 where all atoms share a mode's energy equally.", "known_error": "They weren't checked against measurements. In four cells of various glasses, VASP's wavenumbers agreed within about 5 cm⁻¹ (root mean square). So small a cell describes the lowest band poorly, and overstates a localised mode's participation ratio.", "columns": ["per cent of the modes", "their mean diffusivity in mm²/s", "per cent of the conductivity at 300 K", "their mean participation ratio at Γ", "per cent of the infrared intensity at Γ, by the Born charges of every cell"], "by_wavenumber_per_cm": {"0 to 50": [13.7, 0.337, 35.2, 0.37, 1.5], "50 to 100": [21.2, 0.173, 27.7, 0.38, 5.0], "100 to 150": [17.7, 0.097, 12.7, 0.3, 9.6], "150 to 200": [8.0, 0.047, 2.8, 0.14, 10.4], "200 to 250": [3.5, 0.047, 1.1, 0.07, 15.0], "250 to 300": [15.3, 0.106, 10.6, 0.22, 41.8], "300 to 350": [16.4, 0.093, 9.6, 0.23, 15.3], "350 to 400": [2.1, 0.024, 0.3, 0.07, 1.1], "400 to 450": [0.1, 0.0, 0.0, 0.02, 0.0], "450 to 500": [1.8, 0.001, 0.0, 0.02, 0.2], "500 to 550": [0.2, 0.0, 0.0, 0.02, 0.0]}}, "dielectric_response": {"method": "Perturbation theory in r²SCAN+rVV10 by our DFT code, on one shifted k-point, with the ions' part from the harmonic modes at Γ. One soft mode can dominate that part in a cell, so these are medians over every cell.", "known_error": "These weren't checked against measurements, and defect levels in a quenched cell's gap can inflate them. In 99 chalcogenide cells the electronic constant was a median 6% above that of a method in VASP, and the static one 9%.", "electronic_dielectric_constant": 7.43, "static_dielectric_constant": 16.3, "mean_born_charges_e": {"S": -1.81, "Sb": 2.95}}, "run_times": ["r²SCAN+rVV10 dynamics in our DFT code, for one of a quench's four stages, 16 runs (100 atoms): 194 to 413 s each on one H200.", "r²SCAN+rVV10 relaxation in our DFT code, 4 runs (100 atoms): 62 to 109 s each on 8 vCPUs (AMD EPYC).", "r²SCAN+rVV10 relaxation, perturbation theory with a field and Allen–Feldman sums in our DFT code, 4 runs (100 atoms): 548 to 1,518 s each on 16 vCPUs (Intel Xeon)."]}